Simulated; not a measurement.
{"formula": "Pd7SnSe2", "space_group": "I4/mmm", "property": "optical response and colour of a metal", "method": {"name": "r²SCAN", "program": "dft", "known_error": "In our tests on 21 metals, its reflectance near 633 nm missed the measured one by 4 percentage points in the median, but by 19 to 28 in copper, TiN and AuAl₂, and in an earlier test by 38 in VN."}, "notes": ["The spectrum is that of independent particles, without local fields or spin–orbit coupling. The free electrons' damping isn't calculated, but taken as 0.1 eV. The transitions between bands are smeared by 0.1 eV, and their lifetimes, which would smooth peaks and dips, are left out.", "A reflectance is a flat surface's at normal incidence, and the colour is that of its mirror reflection in daylight. They and ε are means over polarisations. The film is free-standing and has that mean ε, and the sunlight is AM1.5G. The sphere is far smaller than the wavelength, and a value for a range is a mean over photon energy.", "The lowest plasmon is taken as the first energy at which ε₁ rises through zero with an ε₂ under 2, or under 5 if that zero is sharp."], "structure": {"cell": {"a": 4.124, "c": 20.003}, "sites": [["Pd", "2a", 0, 0, 0], ["Pd", "4d", 0, 0.5, 0.25], ["Pd", "8g", 0, 0.5, 0.0952], ["Sn", "2b", 0, 0, 0.5], ["Se", "4e", 0, 0, 0.1721]], "relaxed_in": "r²SCAN", "starting_structure": "a calculated one from the Alexandria database"}, "values": {"unscreened_plasma_energy_of_free_electrons_eV": 3.77, "least_unscreened_plasma_energy_over_polarisations_eV": 3.49, "polarisation_of_plasmon_and_onset": "across c", "lowest_plasmon_eV": null, "interband_onset_eV": null, "reflectance_percent": {"450 nm": 47, "550 nm": 51, "633 nm": 57, "650 nm": 58}, "permittivity_at_633_nm": {"ε1": -5.3, "ε2": 14}, "interband_ε2": {"0.5 eV": 60, "0.75 eV": 46, "1 eV": 40, "1.25 eV": 30, "1.5 eV": 23, "2 eV": 14, "3 eV": 8.8, "5 eV": 5.4}, "plasmonic_quality_−ε1/ε2_at_633_nm": 0.38, "colour_CIELAB": {"L*": 77, "a*": 3, "b*": 5, "C*": 6}, "sunlight_absorbed_by_an_opaque_piece_percent": 40, "daylight_through_a_10_nm_film_percent": 33, "width_of_hyperbolic_range_eV": 0.0, "absorption_of_a_small_sphere_in_water_um2_per_um3": {"400 to 700 nm": 22, "700 to 1350 nm": 5.4}, "mean_interband_ε2_from_800_to_2500_nm": 39}, "ground_state": {"method": "r²SCAN", "program": "dft", "energy_above_hull_meV_per_atom": 83, "magnetic_order": "none"}, "notes_on_the_results": {"notes": ["The free electrons' plasma energy is 3.77 eV (3.9 across c and 3.5 along c). The plasmon is given for light polarised across c, where the crystal conducts best. That polarisation's ε₁ first rises through zero at 3.17 eV, but with an ε₂ of 8.9 that is too damped to count as a plasmon. That polarisation has no plasmon up to 24 eV.", "For light polarised across c, the ε₂ of the transitions between bands is already over 1 at 0.3 eV, the lowest energy that is looked at, so no onset is given.", "At 633 nm, by axis, ε is −3.2 + 14i across c and −9.5 + 14i along c. Depending on the polarisation, it reflects 53% across c and 65% along c, a contrast of 12 points.", "The absorption of a small sphere of it in water has no strong, clear peak between 0.5 and 5 eV, but rises to 56 μm² per μm³ by 5 eV. The sphere's plasmon needs ε₁ near −3.5 and a small ε₂.", "From 6.62 eV to 7.15 eV, ε₁ is negative for one polarisation and positive for another, and that is the widest of several such stretches. But to count as hyperbolic it has to be larger in size than ε₂ in both, and no such range is 0.05 eV wide. Within that stretch it comes nearest at 7.00 eV, where ε is 0.48 + 5.8i across c and −0.35 + 4.4i along c."]}, "run_times": {"this_property": ["r²SCAN single point with independent-particle optics (10 atoms, 512 k-points, 176 bands, k·p interpolation between the k-points): 2.0 min on 4 vCPUs (AMD EPYC)."]}}